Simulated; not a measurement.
{"formula": "NbAsO4", "space_group": "Pnna", "property": "electric field gradients and quadrupole couplings", "method": {"name": "r²SCAN", "program": "dft", "known_error": "In our tests on 74 crystals, 83 quadrupole couplings of various elements lay typically 10% from the measured ones, and within 25% four times in five, though small ones can be far off."}, "notes": ["The gradients are for atoms at rest. Vzz is the tensor's principal value of largest size. A coupling is the size of eQVzz/h, for the isotope's tabulated quadrupole moment Q (Stone, IAEA, INDC(NDS)-0833, 2021). A site's number counts its element's sites in the structure's order.", "The remaining notes are on the crystal's structure and ground state.", "The gap in r²SCAN is typically 20 to 30% too narrow, by our tests."], "caution": "Some of these results are doubtful; see the notes after them.", "values": {"sites": {"Nb": {"Vzz_1e21_V_per_m2": 15.9, "asymmetry": 0.54, "isotope": "93Nb", "quadrupole_coupling_size_MHz": 123, "highest_NQR_line_MHz": 20.0}, "As": {"Vzz_1e21_V_per_m2": -27.2, "asymmetry": 0.8, "Vzz_axis": "along c", "isotope": "75As", "quadrupole_coupling_size_MHz": 205, "highest_NQR_line_MHz": 113}, "O1": {"Vzz_1e21_V_per_m2": 9.01, "asymmetry": 0.98, "isotope": "17O", "quadrupole_coupling_size_MHz": 5.58, "highest_NQR_line_MHz": 1.48}, "O2": {"Vzz_1e21_V_per_m2": 2.69, "asymmetry": 0.74, "isotope": "17O", "quadrupole_coupling_size_MHz": 1.67, "highest_NQR_line_MHz": 0.461}}}, "structure": {"cell": {"a": 5.462, "b": 11.742, "c": 5.029}, "sites": [["Nb", "4d", 0.139, 0.25, 0.25], ["As", "4c", 0.25, 0, 0.6487], ["O", "8e", 0.0874, 0.0899, 0.4161], ["O", "8e", 0.1486, 0.7002, 0.5083]], "relaxed_in": "r²SCAN", "starting_structure": "a guess, made by putting other elements into another crystal's structure, and relaxing or resizing it with learned potentials"}, "ground_state": {"method": "r²SCAN", "program": "dft", "energy_above_hull_meV_per_atom": 52, "magnetic_order": "none"}, "notes_on_the_results": {"notes": ["By Löwdin's projections, As's p orbital along the axis of Vzz holds 0.87 electrons, and the two across it 0.55 each on average. These counts move charge from anions to cations, so they compare only between sites with like neighbours, and to about 0.03 electron. In our tests such counts followed large changes of a gradient, but not always those of about 10%.", "Where the asymmetry is near 1, Vzz's sign and axis say little.", "The remaining notes are on the crystal's structure and ground state.", "Another structure of this formula, one built by analogy with a form of BiNbO₄, in space group P-1, lies 33 meV per atom below the crystal."]}, "run_times": {"this_property": ["r²SCAN single point with electric field gradients (24 atoms, 120 k-points): 24 s on 4 vCPUs (AMD EPYC).", "r²SCAN single point (24 atoms, 120 k-points): 41 s on 4 vCPUs (AMD EPYC).", "Together these used 4.3 vCPU-minutes."]}}